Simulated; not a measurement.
{"formula": "Sn", "space_group": "Fd-3m", "property": "the optical frequencies, with the atoms that move in each", "method": {"name": "lattice dynamics at Γ, starting from the crystal as relaxed in PBE0", "program": "our DFT code", "run_in": "PBE0", "as_run": ["Our DFT code calculated the vibrations at Γ from displacements in PBE0, for the relaxed crystal. No second code here has checked a metal's vibrations in a hybrid."], "in_general": "The harmonic frequencies at the zone centre of the primitive cell are calculated in the ground state's own method and magnetic order, for a metal or an insulator. They leave out the longitudinal shift, anharmonicity and the rest of the zone, so they can't show that a crystal is stable. Against 15 or more crystals' measurements, r²SCAN's and HSE06's highest frequency was typically 2 or 3% off, more if soft. Our DFT code gives the force constants, or VASP the forces on displaced atoms, from which our own scripts take them. The scripts impose the crystal's symmetry and the acoustic sum rule, and find the modes."}, "caution": "Some of these results are doubtful; see the notes after them.", "values": {"lowest_optical_vibration_at_Γ_in_cm⁻¹": 193, "highest_vibration_at_Γ_without_the_longitudinal_shift_in_cm⁻¹": 193}, "structure": {"origin_choice": 2, "cell": {"a": 6.546}, "sites": [["Sn", "8a", 0.125, 0.125, 0.125]], "relaxed_in": "PBE0", "starting_structure": "a measured one from the Crystallography Open Database"}, "notes_on_the_results": {"notes": ["Our DFT code calculated the vibrations at Γ from displacements in PBE0, for the relaxed crystal. No second code here has checked a metal's vibrations in a hybrid.", "Optical vibrations at Γ in cm⁻¹: 193 (×3).", "The root mean square of all the frequencies at Γ, with the three acoustic ones as zero, is 137 cm⁻¹.", "The forces are far from proportional to the displacements, so these frequencies are rough."], "on_the_method": {"caveats": ["The forces are far from proportional to the displacements, so these frequencies are rough."]}}, "run_times": {"this_calculation": ["Our DFT code, PBE0 finite-difference Γ-point phonons with their ground state (2 atoms, 14×14×14 k-mesh): 3.7 min on 32 vCPUs (AMD EPYC).", "Our DFT code, r²SCAN single point with band energies, 4 runs (2 atoms, 9×9×9 k-mesh): from 2 s (bands at 9 k-points) to 8 s (bands at 332 k-points) on 4 vCPUs (Intel Xeon), summing to 15 s.", "Together these used 2.0 vCPU-hours."]}}